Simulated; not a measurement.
{"formula": "Bi2SnO5", "space_group": "Pnma", "property": "relaxed structure and formation energy", "method": {"name": "r²SCAN", "program": "dft", "known_error": "On oxides and halides in our tests, it missed measured formation enthalpies by 0.07 eV per atom and volumes by 1% on average. Its competing phases and elements may have used any of our builds. Put on one zero, their energies agreed within 0.13 meV per atom in nine of ten, but about one magnetic run in fifty ended in another state."}, "notes": ["A learned potential took the relaxation's first steps, and DFT finished it. No distortion of lower symmetry was looked for, except any that an order of spins or orbitals brings, so the crystal may be unstable against one.", "The values with spin–orbit coupling rest on a further run, with no atom moved. All the others leave it out. In our tests on four compounds of Pb, formation energies lay 0.12 eV per atom below measured enthalpies on average without the coupling, and 0.03 below with it.", "The hull is built from a list of measured and predicted phases of these elements, in the same method. Most of those were relaxed by a learned potential and then loosely by DFT, which in a few left the potential's cell as it was.", "Without spin–orbit coupling, which lowers free atoms of Tl, Pb, Bi and Po, the cohesive energy is too high.", "A label such as Bi1 counts that element's sites, in the structure's order.", "The formation energy is relative to rhombohedral Bi, grey Sn and O₂ molecules.", "The gap in r²SCAN is typically 20 to 30% too narrow, by our tests.", "With spin–orbit coupling a gap in r²SCAN is usually too narrow, so it needn't be nearer the real one than the gap without."], "caution": "Some of these results are doubtful; see the notes after them.", "structure": {"cell": {"a": 8.05, "b": 3.823, "c": 15.898}, "sites": [["Bi", "4c", 0.1333, 0.25, 0.079], ["Bi", "4c", 0.1758, 0.25, 0.7461], ["Sn", "4c", 0.0968, 0.25, 0.4261], ["O", "4c", 0.226, 0.25, 0.3159], ["O", "4c", 0.308, 0.25, 0.4972], ["O", "4c", 0.3749, 0.25, 0.1429], ["O", "4c", 0.3989, 0.25, 0.6717], ["O", "4c", 0.4351, 0.25, 0.9577]], "relaxed_in": "r²SCAN", "before_relaxation": {"source": "a calculated one from the Alexandria database", "space_group": "Pnma", "cell": {"a": 7.879, "b": 3.857, "c": 16.261}, "sites": [["Bi", "4c", 0.1229, 0.25, 0.0815], ["Bi", "4c", 0.1618, 0.25, 0.7458], ["Sn", "4c", 0.1066, 0.25, 0.4264], ["O", "4c", 0.2468, 0.25, 0.319], ["O", "4c", 0.3318, 0.25, 0.4946], ["O", "4c", 0.3853, 0.25, 0.1457], ["O", "4c", 0.4141, 0.25, 0.6718], ["O", "4c", 0.4247, 0.25, 0.9622]]}}, "values": {"formation_energy_eV_per_atom": -1.437, "energy_above_hull_meV_per_atom": 87, "cohesive_energy_eV_per_atom": 4.19, "band_gap_eV": 1.86, "gap_is_direct": false, "least_direct_gap_eV": 2.36, "density_g_per_cm3": 8.37, "volume_Å3_per_atom": 15.29, "magnetic_order": "none", "formation_energy_with_spin_orbit_eV_per_atom": -1.316, "band_gap_with_spin_orbit_eV": 1.6, "least_direct_gap_with_spin_orbit_eV": 2.11, "dimensions_of_bonding": 3, "is_polar": false, "nearest_neighbours_Å": {"Sn–O": 1.99, "Bi–O": 2.15}, "neighbours": {"Bi1": "6 O (5 at 2.19 to 2.43 and 1 at 2.89 Å) [1 more O at 3.10 Å]", "Bi2": "6 O at 2.15 to 2.58 Å [BiO₆ octahedron, uneven bonds, angles 75 to 109°]", "Sn": "6 O at 1.99 to 2.26 Å [SnO₆ octahedron, uneven bonds, angles 74 to 106°]", "O1": "1 Sn at 2.04 Å and 2 Bi at 2.35 Å", "O2": "1 Sn at 2.04 Å and 3 Bi (2 at 2.36 and 1 at 2.89 Å)", "O3": "1 Sn at 2.10 Å and 3 Bi (1 at 2.19 and 2 at 2.55 Å)", "O4": "4 Bi (1 at 2.15, 2 at 2.43 and 1 at 2.58 Å)", "O5": "3 Sn (2 at 1.99 and 1 at 2.26 Å, the nearest two 147° apart)"}, "shortest_distances_of_other_pairs_Å": {"Sn–Sn": 3.41, "Bi–Bi": 3.62, "Bi–Sn": 3.73}, "lowest_mixture_of_other_formulas": [{"formula": "Bi2Sn2O7", "space_group": "Cc", "share_of_atoms": 0.688, "formation_energy_eV_per_atom": -1.634, "structure_is_from": "OQMD"}, {"formula": "Bi2O3", "space_group": "P2_1/c", "share_of_atoms": 0.312, "formation_energy_eV_per_atom": -1.284, "structure_is_from": "the Materials Project"}], "energy_above_that_mixture_meV_per_atom": 87}, "notes_on_the_results": {"notes": ["Through its 6 O, Bi1 shares edges with 6 Bi, and corners with 2 Bi (Bi–O–Bi 114°) and 4 Sn. Through its 6 O, Bi2 shares edges with 4 Bi, and corners with 4 Bi (Bi–O–Bi 114 to 116°) and 4 Sn. Through its 6 O, Sn shares edges with 2 Sn, and corners with 8 Bi and 2 Sn (Sn–O–Sn 147°).", "Another structure of this formula, one built by analogy in space group Cmc2_1, lies 31 meV per atom above the crystal.", "No moments survive from a start with parallel spins.", "The band gap is indirect, from a point near k = (0, 0.48, 0) to a point near k = (0.25, 0, 0). The least direct gap lies at Γ. Here k is in the reciprocal axes of the conventional cell.", "Its band edges weren't searched for again with spin–orbit coupling, so its gap with that may be too wide."]}, "run_times": {"relaxation_and_ground_state": ["The learned potential PET-MAD, first guess at the structure, which DFT may not use (32 atoms): 13 s on 4 vCPUs (AMD EPYC).", "r²SCAN single point, 2 runs (32 atoms): 18 s (12 k-points) and 42 s (16 k-points, spin-polarised) on 4 vCPUs (AMD EPYC).", "r²SCAN single point (32 atoms, 80 k-points): 18 s on 16 vCPUs (AMD EPYC).", "r²SCAN relaxation (32 atoms, 16 k-points, 9 steps): 17 s on 16 vCPUs (AMD EPYC).", "r²SCAN single point with band energies, 2 runs (32 atoms, 16 k-points): 11 s (bands at 22 k-points) and 19 s (bands at 44 k-points) on 16 vCPUs (AMD EPYC).", "r²SCAN+SOC single point with band energies (32 atoms, 12 k-points, bands at 13 k-points): 31 s on 16 vCPUs (AMD EPYC).", "Together these used 30 vCPU-minutes."]}}